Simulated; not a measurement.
{"formula": "LiCuVO4", "space_group": "Imma", "property": "the electronic and static permittivities, Born charges and optical vibrations at Γ", "method": {"name": "the dielectric response, starting from the crystal as relaxed in r²SCAN+rVV10", "program": "our DFT code", "run_in": "r²SCAN+rVV10, with HSE06's ε∞", "as_run": ["Our DFT code calculated the vibrations at Γ and the Born charges in r²SCAN+rVV10, from the forces and the Berry phases with atoms moved, for the relaxed crystal, in its magnetic order and averaged over that order's domains. Perturbation theory here doesn't take that functional with spin, so the electronic permittivity is HSE06's, on the same structure. In our tests HSE06's electronic permittivity was 5% below the measured one in MnO, and 7 to 25% below PBEsol+U's in four oxides."], "by_quantity": ["birefringence: HSE06, on the structure from r²SCAN+rVV10, of the electrons alone, at long wavelengths; in size", "electronic permittivity: HSE06, on the structure from r²SCAN+rVV10", "refractive index: HSE06, on the structure from r²SCAN+rVV10, of the electrons alone, at long wavelengths"], "in_general": "Perturbation theory gives the electronic permittivity and, except in most magnets, the Born charges. Where it can't take the ground state's functional, another stands in. Harmonic vibrations give the ions' part. Against measurements, r²SCAN's electronic permittivity was typically 5% off (HSE06's 2%), at worst 31% high or 66% low, and the top frequency 3%. Across 120 crystals, r²SCAN's static permittivity was typically 4% off below 20, and 21% above. Our DFT code gives the electrons' response and force constants. A repeat uses VASP. Our own scripts take slopes where runs give only forces or Berry phases, impose symmetry and sum rules, find the modes, and apply Gonze and Lee's formulas."}, "notes": ["Our DFT code calculated the vibrations at Γ and the Born charges in r²SCAN+rVV10, from the forces and the Berry phases with atoms moved, for the relaxed crystal, in its magnetic order and averaged over that order's domains. Perturbation theory here doesn't take that functional with spin, so the electronic permittivity is HSE06's, on the same structure. In our tests HSE06's electronic permittivity was 5% below the measured one in MnO, and 7 to 25% below PBEsol+U's in four oxides."], "values": {"electronic_permittivity": "4.28 (in HSE06, on the structure from r²SCAN+rVV10)", "static_permittivity": 11.2, "refractive_index": "2.069 (in HSE06, on the structure from r²SCAN+rVV10)", "birefringence": "0.21 (in HSE06, on the structure from r²SCAN+rVV10)", "lowest_optical_vibration_at_Γ_in_cm⁻¹": "111 (in r²SCAN+rVV10)", "highest_vibration_at_Γ_without_the_longitudinal_shift_in_cm⁻¹": "888 (in r²SCAN+rVV10)", "highest_vibration_at_Γ_with_the_longitudinal_shift_in_cm⁻¹": 965}, "structure": {"cell": {"a": 5.63, "b": 5.727, "c": 8.666}, "sites": [["Li", "4c", 0.25, 0.25, 0.25], ["Cu", "4a", 0, 0, 0], ["V", "4e", 0, 0.25, 0.6164], ["O", "8h", 0, 0.0132, 0.7283], ["O", "8i", 0.2366, 0.25, 0.0001]], "relaxed_in": "r²SCAN+rVV10", "starting_structure": "a measured one from the Crystallography Open Database"}, "notes_on_the_results": {"notes": ["Electronic permittivity ε∞, with the ions held: 4.76 along a, 4.19 along b and 3.89 along c, with a mean of 4.28. Well below the gap and above the vibrations, the mean gives a refractive index of 2.069, and the birefringence is 0.210.", "Born charges in e, as means over directions: Li +1.34 (principal values +0.89, +1.48 and +1.65), Cu +2.14 (principal values +1.29, +2.42 and +2.69), V +3.90 (principal values +3.34, +3.34 and +5.02), O1 −1.62 (principal values −2.97, −0.97 and −0.93), O2 −2.06 (principal values −3.92, −1.36 and −0.91).", "Static permittivity, with the ions free and the cell held: 10.7 along a, 9.59 along b and 13.1 along c, with a mean of 11.2. Of the 6.88 that the ions add to the mean, 1.48 comes from the vibration at 153 cm⁻¹ (kinetic energy 61% Cu, 20% O and 17% V), 1.24 from that at 639 cm⁻¹ (67% O and 32% V) and 1.13 from that at 295 cm⁻¹ (61% Li, 19% O and 18% Cu). The polar vibrations' mean frequency, weighted by what each adds and taken over inverse squares, is 256 cm⁻¹.", "Optical vibrations at Γ, without the longitudinal shift, run from 111 to 888 cm⁻¹, and number 39. The lowest one's kinetic energy is 97% Cu, and the highest one's 86% O and 14% V. With the field that a long polar wave brings, the highest frequency in any direction is 965 cm⁻¹, and that vibration's kinetic energy is 67% O and 32% V.", "For comparison, the crystal was relaxed again and calculated wholly in PBEsol, with a U of 7 eV on Cu and 2.4 eV on V, without dispersion forces. Its volume there is 1.6% larger. That gives a mean electronic permittivity of 5.06 and a static one of 13.1, with the lowest vibration at 102 cm⁻¹."]}, "run_times": {"this_calculation": ["Our DFT code, r²SCAN+rVV10 finite-difference Γ-point phonons with their ground state (28 atoms, 98 k-points, spin-polarised): 3.7 h on 16 vCPUs (AMD EPYC).", "Our DFT code, r²SCAN+rVV10 single point with Berry-phase polarisation, 51 runs (28 atoms, 7×7×7 k-mesh, spin-polarised): 4.0 to 23 min each on 16 vCPUs, summing to 7.0 h.", "Our DFT code, HSE06 single point (28 atoms, 32 k-points, spin-polarised): 54 s on 16 vCPUs (AMD EPYC).", "Our DFT code, HSE06 DFPT permittivity and Born charges with their ground state (28 atoms, 32 k-points, spin-polarised): 19 min on 32 vCPUs (AMD EPYC).", "Our DFT code, PBEsol+U single point, 2 runs (28 atoms, 32 k-points, spin-polarised): 19 to 26 s each on 4 vCPUs (AMD EPYC).", "Our DFT code, PBEsol+U single point (28 atoms, 160 k-points, spin-polarised): 23 s on 16 vCPUs (AMD EPYC).", "Our DFT code, PBEsol+U search for the lowest filling of the orbitals (28 atoms, 15 k-points, spin-polarised, light settings): 37 s on 4 vCPUs (AMD EPYC).", "Our DFT code, PBEsol+U relaxation (28 atoms, 32 k-points, spin-polarised, 6 steps): 12 s on 16 vCPUs (AMD EPYC).", "Our DFT code, PBEsol+U single point with band energies, 2 runs (28 atoms, 160 k-points, spin-polarised): 19 s (bands at 25 k-points) and 50 s (bands at 80 k-points) on 16 vCPUs.", "Our DFT code, PBEsol+U DFPT Γ-point phonons, permittivity and Born charges with their ground state (28 atoms, 64 k-points, 64-point k-mesh for the field's response in a reduced basis, spin-polarised): 83 min on 16 vCPUs (AMD EPYC).", "Together these used 205 vCPU-hours."]}}